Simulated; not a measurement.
{"formula": "K3Nd2TmSe6", "space_group": "C2/m", "property": "relaxed structure and formation energy", "method": {"name": "r²SCAN+rVV10", "program": "our DFT code"}, "notes": ["A learned potential took the relaxation's first steps, and DFT finished it. No distortion of lower symmetry was looked for, except any that an order of spins or orbitals brings, so the crystal may be unstable against one.", "The hull is built from a list of measured and predicted phases of these elements, in the same method. Most of those were relaxed by a learned potential and then loosely by DFT, which in a few left the potential's cell as it was.", "A label such as K1 counts that element's sites, in the structure's order.", "The formation energy is relative to bcc K, double hcp Nd, hcp Tm (taken without spin, though weak 5d moments would lower that metal by about 25 meV per atom in r²SCAN with 4f frozen) and trigonal Se.", "Our list of phases has no other structure of this formula, so none was compared.", "Nd and Tm are calculated as trivalent, with their 4f electrons held in the core, so those moments and levels are left out. Their PAW files are pslibrary's, regenerated with an added f projector that was set by agreement with VASP.", "Holding 4f in the core leaves false steps in formation energy from one lanthanide to the next. The energy above the hull mostly cancels these steps. A frozen 4f shell overstates the lanthanides' contraction. In our r²SCAN tests against measured cells, insulators' volumes were typically 2% too large with Pr or Nd and 1 to 2% too small with Dy to Tm, against 0.5% too large with Y, La or Lu. Tm's empty 4f level may really lie below the conduction band, and narrow the gap.", "The gap in r²SCAN+rVV10 is usually too narrow, unless a real 4f level lies inside it."], "structure": {"cell": {"a": 7.356, "b": 12.743, "c": 7.951, "beta": 107.98}, "sites": [["K", "2a", 0, 0, 0], ["K", "4g", 0, 0.331, 0], ["Nd", "4h", 0, 0.1663, 0.5], ["Tm", "2d", 0, 0.5, 0.5], ["Se", "4i", 0.2487, 0, 0.7114], ["Se", "8j", 0.2312, 0.339, 0.7108]], "relaxed_in": "r²SCAN+rVV10", "before_relaxation": {"source": "a calculated one from the Alexandria database", "space_group": "C2/m", "cell": {"a": 7.428, "b": 12.866, "c": 8.089, "beta": 107.86}, "sites": [["K", "2a", 0, 0, 0], ["K", "4g", 0, 0.3315, 0], ["Nd", "4h", 0, 0.1664, 0.5], ["Tm", "2d", 0, 0.5, 0.5], ["Se", "4i", 0.2471, 0, 0.7081], ["Se", "8j", 0.2306, 0.3387, 0.7079]]}}, "values": {"formation_energy_eV_per_atom": -2.034, "energy_above_hull_meV_per_atom": 6, "band_gap_eV": 2.19, "gap_is_direct": false, "least_direct_gap_eV": 2.61, "density_g_per_cm3": 4.91, "volume_Å3_per_atom": 29.54, "magnetic_order_without_4f_moments": "none", "dimensions_of_bonding": 3, "is_polar": false, "nearest_neighbours_Å": {"Tm–Se": 2.85, "Nd–Se": 2.96, "K–Se": 3.26}, "neighbours": {"K1": "6 Se (4 at 3.26 and 2 at 3.35 Å) [KSe₆ octahedron, angles 78 to 102°]", "K2": "6 Se (2 at 3.26, 2 at 3.27 and 2 at 3.33 Å) [KSe₆ octahedron, angles 78 to 100°]", "Nd": "6 Se at 2.96 Å [NdSe₆ octahedron, angles 84 to 94°]", "Tm": "6 Se (4 at 2.85 and 2 at 2.86 Å) [TmSe₆ octahedron]", "Se1": "1 Tm at 2.86 Å, 2 Nd at 2.96 Å and 3 K (2 at 3.27 and 1 at 3.35 Å)", "Se2": "1 Tm at 2.85 Å, 2 Nd at 2.96 Å and 3 K (2 at 3.26 and 1 at 3.33 Å)"}, "lowest_mixture_of_other_formulas": [{"formula": "KNdSe2", "space_group": "R-3m", "share_of_atoms": 0.667, "formation_energy_eV_per_atom": -2.036, "structure_is_by_analogy": true}, {"formula": "KTmSe2", "space_group": "R-3m", "share_of_atoms": 0.333, "formation_energy_eV_per_atom": -2.048, "structure_is_by_analogy": true}], "energy_above_that_mixture_meV_per_atom": 6}, "notes_on_the_results": {"notes": ["Through its 6 Se, Nd shares edges with 3 Nd and 3 Tm. Through its 6 Se, Tm shares edges with 6 Nd. That count leaves out K.", "No moments survive from a start with parallel spins.", "The band gap is indirect, from Γ to the zone-boundary point k = (0, 1, 0). The least direct gap lies at the zone-boundary point k = (0.5, 0.5, −0.5). Here k is in the reciprocal axes of the conventional cell."], "on_the_method": {"known_error": "On compounds with a large volume per atom in our tests, it missed measured formation enthalpies by 0.06 eV per atom and volumes by 1.7% on average. Its competing phases and elements may have used any of our builds. Put on one zero, their energies agreed within 0.13 meV per atom in nine of ten, but about one magnetic run in fifty ended in another state."}}, "run_times": {"relaxation_and_ground_state": ["The learned potential PET-OMat, first guess at the structure, which DFT may not use (12 atoms): 11 s on 4 vCPUs (Intel Xeon).", "Our DFT code, r²SCAN+rVV10 single point (12 atoms, 3×3×3 k-mesh, spin-polarised): 10 s on 4 vCPUs (AMD EPYC).", "Our DFT code, r²SCAN+rVV10 single point (12 atoms, 108 k-points): 6 s on 16 vCPUs (AMD EPYC).", "Our DFT code, r²SCAN+rVV10 relaxation (12 atoms, 3×3×3 k-mesh, 5 steps): 10 s on 16 vCPUs (Intel Xeon).", "Our DFT code, r²SCAN+rVV10 single point with band energies, 2 runs (12 atoms, 3×3×3 k-mesh): 15 s (bands at 69 k-points) and 20 s (bands at 47 k-points) on 16 vCPUs (Intel Xeon).", "Our DFT code, r²SCAN+rVV10 single point with band energies (12 atoms, 3×3×3 k-mesh, bands at 15 k-points): 7 s on 4 vCPUs (AMD EPYC).", "Together these used 15 vCPU-minutes."]}}